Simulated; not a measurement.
{"material": "amorphous SiO₂/largely crystalline HfO₂ with an oxide layer of 75% Ce and 25% Al", "family": "dipole layers between amorphous silica and largely crystalline hafnia", "design": {"dopant": "Al", "codopant": "Ce", "share": 75}, "added_cations_1e14_per_cm2": {"Al": 1.81, "Ce": 5.44}, "method": "Learned potentials made this structure. NEP89 quenched the two films, and PET-MAD relaxed them, and then, with every mass set to 25 u, melted the middle of the stack at 5000 K, held it at 3200 K for 4.5 ps, cooled it to 1400 K in 9 ps and then to 100 K, and relaxed it. r²SCAN at 500 eV (PAW, Γ point, dipole correction) then relaxed it for up to 12 steps, towards 0.12 eV/Å. Atoms tagged 0 stayed where the potentials put them, and those tagged 2 moved as one body. The undoped stacks' and crystalline oxides' values were calculated beforehand in the DFT code, with the same PAW files. A threshold shift is the vacuum step of a blank, which is the same stack with a layer of HfO₂, less this stack's.", "check_against_measurements": "This method missed its check: for six elements, differences between mean shifts were 0.32 V off, where 0.25 was allowed and predicting no change gives 0.44. That supports a large change's direction, and not its size. The other quantities are unchecked. Measured with Al alone, in other stacks: +40 mV for each 10¹⁴/cm² (Suarez-Segovia et al., IEEE Electron Device Letters), and +0.12 V for 0.56 nm of its oxide (Zheng et al., IEEE Transactions on Electron Devices, 2022). No measured shift was compared for Ce.", "limits": "There is no silicon channel, gate metal or fixed charge, and the layer was put at the interface by hand. The potentials have no explicit long-range electrostatics. PET-MAD's energies favour large dipoles more than r²SCAN's do, so it probably exaggerates differences between layers. The slab's free faces can set its gap. The melt's height is fixed by an assumed volume for each oxide, which the added thickness mostly repeats.", "note": "This is one small glass. Its step scatters from glass to glass by 0.6 to 1.2 V, depending on the layer, so only the mean of many is a prediction. A state's shares are as the DFT code divides it among the atoms, and another division would give other shares.", "zero_of_the_shifts": "The blank only adds HfO₂ to HfO₂, which should shift nothing, yet its vacuum step lies 0.26 ± 0.05 V from that of the stack with no layer, for an unknown cause. So the zero of these shifts is unsure by about that much, and those from the blank were mostly more negative than the measured ones.", "threshold_shift_of_all_cells_V": {"mean": -0.369, "standard_error": 0.062, "cells": 121, "mean_from_the_stack_with_no_layer": -0.102}, "r2SCAN": {"vacuum_step_hafnia_less_silica_eV": -1.373, "slab_gap_eV": 1.522, "highest_filled_state_shares": {"O": 0.95, "Si": 0.0, "Hf": 0.05, "Al": 0.0, "Ce": 0.0}, "lowest_empty_state_shares": {"O": 0.04, "Si": 0.0, "Hf": 0.0, "Al": 0.0, "Ce": 0.96}, "threshold_shift_V": 0.357, "largest_force_left_eV_per_angstrom": 0.097, "dopants": {"Al": {"effective_coordination_number": 3.96, "oxygen_bond_angstrom": 1.771, "share_of_its_oxygens_on_Si": 0.25, "share_of_its_oxygens_on_Hf": 0.25}, "Ce": {"effective_coordination_number": 4.8, "oxygen_bond_angstrom": 2.231, "share_of_its_oxygens_on_Si": 0.45, "share_of_its_oxygens_on_Hf": 0.32}}, "Si_O_Si_bridges": 42, "oxygens_on_one_Si": 12, "O_O_bonds": 0}, "structure_from_the_learned_potentials": {"cell_angstrom": [10.5, 10.5, 29.0], "elements": "O Si O O O Si Si Si Si O O Si O O O O Si O O O O O O Si O Si O O O O O Si O O O O Si O O Si O O Si O Si Si O O O Si Si Si Si O Si Si O Si O O O Si Si O O O O O O O O O O Hf O O O Hf Hf Hf O O O Hf O O O O Hf Hf Hf Hf O Hf Hf O O O O O Hf Hf O O O Hf Hf Hf O O O O O O O Hf O O O O O O O Hf O O Hf Hf Hf O O Hf O O O O Hf O O O O O O Hf O O O O O O Al O Al Ce O O Ce Ce O Ce Ce O O O O Ce O", "tags": "10011101111111000001100011010111011110101011100001010001110100000111000122221112212121111111212211222121222122221112111221121212211122112211221211111111111111111111111", "positions_angstrom": [[8.008, 8.119, 14.016], [4.524, 10.298, 5.708], [1.972, 4.996, 6.254], [3.168, 10.403, 9.68], [1.777, 5.442, 10.323], [4.2, 2.869, 11.852], [3.104, 3.962, 6.825], [2.289, 9.46, 10.716], [6.927, 2.155, 11.358], [1.015, 8.816, 9.941], [3.27, 8.248, 11.173], [8.924, 0.217, 11.274], [4.674, 4.135, 12.747], [7.63, 2.679, 9.998], [4.598, 0.019, 7.346], [3.506, 0.895, 5.045], [0.924, 6.164, 6.72], [7.426, 4.479, 6.102], [9.435, 8.549, 8.418], [1.034, 5.886, 12.764], [8.503, 8.669, 16.544], [1.912, 10.171, 6.65], [0.801, 6.593, 8.289], [9.848, 1.529, 6.053], [9.286, 9.407, 12.091], [1.105, 6.433, 14.286], [3.828, 8.836, 5.484], [2.188, 0.328, 14.585], [4.62, 3.964, 6.158], [3.706, 1.633, 12.766], [4.325, 6.072, 10.181], [0.053, 7.663, 9.292], [3.237, 8.404, 8.003], [1.852, 10.351, 11.981], [0.511, 5.307, 15.317], [8.745, 1.215, 16.716], [2.268, 0.978, 13.108], [7.57, 10.186, 7.302], [7.212, 3.028, 12.689], [2.565, 8.672, 6.529], [9.763, 1.538, 11.601], [9.697, 3.078, 6.459], [0.306, 4.196, 16.459], [5.832, 7.586, 11.704], [4.665, 7.627, 10.595], [2.15, 1.126, 5.928], [9.974, 0.565, 7.366], [9.91, 5.659, 6.336], [6.497, 2.114, 6.689], [3.21, 4.902, 9.863], [7.138, 0.727, 6.118], [10.376, 2.761, 12.451], [8.919, 4.444, 6.808], [8.658, 4.427, 8.426], [4.135, 9.626, 8.631], [7.357, 4.174, 9.376], [5.211, 8.731, 9.477], [0.503, 5.533, 11.292], [6.092, 4.233, 8.304], [2.63, 6.785, 14.697], [2.488, 2.455, 6.824], [8.942, 10.105, 8.184], [6.124, 3.7, 6.76], [1.508, 7.546, 6.046], [8.492, 1.073, 5.273], [7.105, 5.13, 10.645], [8.817, 0.12, 9.684], [10.078, 6.689, 10.547], [3.309, 4.565, 8.29], [6.03, 0.002, 5.172], [0.724, 1.404, 5.196], [3.296, 3.503, 10.676], [3.572, 2.811, 22.137], [5.323, 3.927, 22.418], [0.076, 5.338, 21.936], [5.316, 5.298, 23.887], [1.81, 6.783, 20.08], [6.97, 0.404, 19.86], [7.104, 5.618, 19.766], [7.075, 1.344, 23.528], [7.073, 0.088, 21.946], [8.685, 1.496, 20.005], [1.822, 0.048, 23.9], [5.235, 3.017, 18.766], [7.07, 8.062, 22.128], [3.611, 1.821, 18.259], [1.809, 9.501, 20.259], [6.913, 0.313, 14.996], [1.816, 8.337, 18.573], [3.558, 0.403, 19.838], [0.108, 5.691, 19.768], [1.938, 3.008, 18.558], [3.561, 5.338, 21.936], [8.587, 2.833, 18.38], [8.826, 3.926, 22.421], [8.819, 5.301, 23.888], [3.639, 4.325, 18.335], [5.336, 6.725, 19.937], [8.828, 0.049, 23.898], [5.323, 0.049, 23.901], [5.32, 9.179, 22.428], [3.537, 5.703, 19.795], [3.57, 0.087, 21.944], [3.654, 9.597, 18.342], [0.075, 2.811, 22.139], [3.566, 6.589, 23.522], [1.823, 3.929, 22.424], [0.024, 0.549, 19.889], [0.074, 0.089, 21.94], [0.069, 8.063, 22.132], [5.326, 2.491, 23.947], [1.815, 7.742, 23.951], [6.903, 4.289, 18.244], [1.311, 2.904, 16.417], [3.486, 7.13, 18.233], [3.574, 1.342, 23.528], [0.066, 7.243, 18.316], [4.451, 9.502, 13.702], [1.351, 2.304, 12.878], [1.826, 2.491, 23.955], [5.321, 7.739, 23.95], [0.056, 2.078, 18.48], [5.333, 4.238, 20.343], [7.068, 6.592, 23.517], [1.792, 4.221, 20.258], [7.066, 5.337, 21.932], [5.258, 8.255, 18.523], [8.821, 9.179, 22.424], [0.075, 1.34, 23.528], [8.752, 9.477, 20.269], [5.262, 1.539, 20.212], [8.862, 8.3, 18.584], [7.077, 2.812, 22.134], [8.816, 7.741, 23.948], [7.356, 0.593, 11.715], [5.754, 6.969, 14.236], [1.819, 9.179, 22.425], [3.568, 8.062, 22.137], [0.654, 4.71, 18.003], [5.423, 8.245, 16.462], [1.82, 5.299, 23.898], [8.824, 2.492, 23.954], [10.489, 9.824, 18.313], [0.069, 6.593, 23.521], [0.249, 7.774, 14.296], [5.374, 2.137, 11.012], [9.636, 2.91, 13.894], [10.261, 4.091, 11.515], [7.135, 7.068, 18.187], [1.738, 9.044, 16.599], [9.596, 8.9, 13.761], [6.992, 9.745, 18.186], [7.664, 10.279, 16.52], [0.513, 0.485, 16.181], [5.374, 9.454, 20.273], [6.809, 1.816, 18.256], [3.437, 8.604, 15.363], [7.141, 6.895, 15.788], [8.819, 6.735, 20.028], [7.862, 2.673, 14.867], [6.366, 9.279, 13.265], [9.214, 3.814, 16.597], [9.895, 10.403, 14.63], [8.901, 4.199, 20.023], [1.858, 1.523, 20.06], [6.336, 5.41, 12.674], [7.247, 4.813, 14.729]]}, "structure_after_r2SCAN": {"cell_angstrom": [10.5, 10.5, 29.0], "elements": "O Si O O O Si Si Si Si O O Si O O O O Si O O O O O O Si O Si O O O O O Si O O O O Si O O Si O O Si O Si Si O O O Si Si Si Si O Si Si O Si O O O Si Si O O O O O O O O O O Hf O O O Hf Hf Hf O O O Hf O O O O Hf Hf Hf Hf O Hf Hf O O O O O Hf Hf O O O Hf Hf Hf O O O O O O O Hf O O O O O O O Hf O O Hf Hf Hf O O Hf O O O O Hf O O O O O O Hf O O O O O O Al O Al Ce O O Ce Ce O Ce Ce O O O O Ce O", "tags": "10011101111111000001100011010111011110101011100001010001110100000111000122221112212121111111212211222121222122221112111221121212211122112211221211111111111111111111111", "positions_angstrom": [[7.927, 8.274, 14.004], [4.524, 10.298, 5.708], [1.972, 4.996, 6.254], [3.172, 10.424, 9.667], [1.775, 5.528, 10.321], [4.173, 2.965, 11.838], [3.104, 3.962, 6.825], [2.277, 9.498, 10.693], [6.887, 2.228, 11.327], [1.013, 8.841, 9.924], [3.253, 8.282, 11.16], [8.859, 0.3, 11.243], [4.674, 4.218, 12.73], [7.617, 2.723, 9.986], [4.598, 0.019, 7.346], [3.506, 0.895, 5.045], [0.924, 6.164, 6.72], [7.426, 4.479, 6.102], [9.435, 8.549, 8.418], [1.014, 6.04, 12.726], [8.355, 9.01, 16.452], [1.912, 10.171, 6.65], [0.801, 6.593, 8.289], [9.848, 1.529, 6.053], [9.218, 9.482, 12.034], [1.051, 6.69, 14.198], [3.828, 8.836, 5.484], [2.103, 0.527, 14.534], [4.62, 3.964, 6.158], [3.682, 1.732, 12.754], [4.324, 6.101, 10.172], [0.057, 7.683, 9.273], [3.237, 8.404, 8.003], [1.838, 10.417, 11.943], [0.253, 5.69, 15.21], [8.598, 1.506, 16.52], [2.229, 1.086, 13.025], [7.57, 10.186, 7.302], [7.182, 3.117, 12.646], [2.565, 8.672, 6.529], [9.656, 1.636, 11.62], [9.697, 3.078, 6.459], [0.095, 4.576, 16.347], [5.799, 7.646, 11.703], [4.642, 7.657, 10.579], [2.15, 1.126, 5.928], [9.974, 0.565, 7.366], [9.91, 5.659, 6.336], [6.497, 2.114, 6.689], [3.187, 4.951, 9.844], [7.138, 0.727, 6.118], [10.311, 2.857, 12.442], [8.919, 4.444, 6.808], [8.658, 4.427, 8.426], [4.135, 9.626, 8.631], [7.353, 4.21, 9.358], [5.216, 8.745, 9.472], [0.49, 5.616, 11.271], [6.092, 4.233, 8.304], [2.554, 6.966, 14.727], [2.488, 2.455, 6.824], [8.942, 10.105, 8.184], [6.124, 3.7, 6.76], [1.508, 7.546, 6.046], [8.492, 1.073, 5.273], [7.093, 5.189, 10.607], [8.798, 0.177, 9.66], [10.044, 6.735, 10.522], [3.309, 4.565, 8.29], [6.03, 0.002, 5.172], [0.724, 1.404, 5.196], [3.242, 3.567, 10.68], [3.375, 3.366, 21.992], [5.125, 4.483, 22.274], [-0.122, 5.893, 21.792], [5.118, 5.854, 23.742], [1.628, 7.302, 19.951], [6.786, 0.927, 19.698], [6.888, 6.157, 19.654], [6.878, 1.9, 23.383], [6.876, 0.643, 21.801], [8.484, 2.025, 19.891], [1.624, 0.604, 23.755], [5.056, 3.541, 18.601], [6.872, 8.617, 21.984], [3.438, 2.324, 18.108], [1.628, 10.036, 20.121], [6.758, 0.573, 14.841], [1.623, 8.825, 18.473], [3.384, 0.917, 19.681], [-0.074, 6.199, 19.645], [1.758, 3.5, 18.435], [3.363, 5.894, 21.792], [8.415, 3.392, 18.332], [8.628, 4.482, 22.276], [8.622, 5.856, 23.744], [3.437, 4.834, 18.195], [5.12, 7.272, 19.812], [8.63, 0.604, 23.753], [5.125, 0.604, 23.756], [5.122, 9.734, 22.284], [3.347, 6.214, 19.652], [3.372, 0.642, 21.8], [3.451, 10.1, 18.165], [-0.123, 3.367, 21.994], [3.368, 7.145, 23.377], [1.626, 4.484, 22.28], [-0.165, 1.061, 19.748], [-0.123, 0.644, 21.796], [-0.129, 8.618, 21.987], [5.129, 3.047, 23.803], [1.618, 8.297, 23.807], [6.718, 4.867, 18.082], [1.146, 3.326, 16.314], [3.296, 7.632, 18.068], [3.376, 1.897, 23.383], [-0.12, 7.719, 18.207], [4.326, 9.61, 13.599], [1.31, 2.397, 12.772], [1.628, 3.046, 23.81], [5.123, 8.294, 23.805], [-0.154, 2.574, 18.366], [5.141, 4.775, 20.18], [6.87, 7.147, 23.372], [1.595, 4.752, 20.11], [6.868, 5.893, 21.788], [5.066, 8.77, 18.384], [8.623, 9.735, 22.28], [-0.123, 1.895, 23.384], [8.559, 10.018, 20.117], [5.092, 2.08, 20.038], [8.689, 8.777, 18.491], [6.879, 3.368, 21.989], [8.618, 8.296, 23.804], [7.281, 0.66, 11.671], [5.661, 7.128, 14.233], [1.621, 9.735, 22.28], [3.371, 8.617, 21.993], [0.398, 5.157, 17.874], [5.281, 8.637, 16.316], [1.622, 5.855, 23.754], [8.626, 3.047, 23.81], [10.334, 10.312, 18.179], [-0.129, 7.148, 23.377], [0.322, 8.103, 14.118], [5.336, 2.238, 10.985], [9.623, 3.04, 13.904], [10.233, 4.189, 11.509], [6.94, 7.582, 18.12], [1.504, 9.401, 16.48], [9.499, 9.081, 13.717], [6.794, 10.237, 18.023], [7.507, 10.574, 16.362], [0.328, 0.859, 16.03], [5.175, 10.002, 20.11], [6.665, 2.363, 18.075], [3.209, 8.899, 15.301], [6.953, 7.117, 15.785], [8.635, 7.249, 19.93], [7.741, 2.866, 14.805], [6.254, 9.414, 13.214], [9.017, 4.154, 16.465], [9.745, 10.635, 14.508], [8.69, 4.729, 19.906], [1.68, 2.039, 19.908], [6.31, 5.537, 12.623], [7.142, 5.0, 14.633]]}, "run_times": ["melt and quench of 2 cells with the learned potential PET-MAD, 64 runs (167 atoms): 2,063 to 5,557 s each on 4 vCPUs (AMD EPYC, Intel Xeon).", "r²SCAN relaxation, 128 runs (167 atoms): 404 to 10,695 s each on 16 vCPUs (AMD EPYC, Intel Xeon).", "HSE06 single point, 3 runs (167 atoms): 471 to 1,102 s each on 16 vCPUs (AMD EPYC, Intel Xeon)."]}